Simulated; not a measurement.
{"formula": "C10H11NO3S", "space_group": "P-1", "property": "electric field gradients and quadrupole couplings", "method": {"name": "r²SCAN+rVV10", "program": "dft", "known_error": "In our tests on 74 crystals, 83 quadrupole couplings of various elements lay typically 10% from the measured ones, and within 25% four times in five, though small ones can be far off."}, "notes": ["The gradients are for atoms at rest. Vzz is the tensor's principal value of largest size. A coupling is the size of eQVzz/h, for the isotope's tabulated quadrupole moment Q (Stone, IAEA, INDC(NDS)-0833, 2021). A site's number counts its element's sites in the structure's order.", "Our tests had no ²H, and no ¹⁴N in a molecule. Where water or a CH₃, NH₃ or NH₄ group turns, a measured coupling is an average, and can be far smaller.", "The remaining notes are on the crystal's structure and ground state.", "In a crystal of molecules, the gap in r²SCAN+rVV10 was typically 35 to 45% narrower than by G₀W₀ in our tests."], "structure": {"cell": {"a": 6.808, "b": 7.927, "c": 9.454, "alpha": 100.39, "beta": 94.48, "gamma": 104.95}, "sites": [["C", "2i", -0.0003, 0.0485, 0.1924], ["C", "2i", 0.1997, 0.4384, 0.8352], ["C", "2i", 0.2173, 0.9427, 0.8465], ["C", "2i", 0.2253, 0.3863, 0.6762], ["C", "2i", 0.2484, 0.5231, 0.5887], ["C", "2i", 0.253, 0.7025, 0.6448], ["C", "2i", 0.2657, 0.4704, 0.4419], ["C", "2i", 0.2688, 0.821, 0.5502], ["C", "2i", 0.2833, 0.5882, 0.3497], ["C", "2i", 0.2836, 0.7636, 0.405], ["H", "2i", 0.0147, 0.9181, 0.142], ["H", "2i", 0.0385, 0.0662, 0.3093], ["H", "2i", 0.0372, 0.4206, 0.8463], ["H", "2i", 0.1096, 0.1504, 0.1531], ["H", "2i", 0.2567, 0.9714, 0.9637], ["H", "2i", 0.2623, 0.3582, 0.8993], ["H", "2i", 0.2669, 0.3335, 0.4037], ["H", "2i", 0.2682, 0.9578, 0.5885], ["H", "2i", 0.3298, 0.0406, 0.805], ["H", "2i", 0.297, 0.8581, 0.334], ["H", "2i", 0.2999, 0.546, 0.237], ["O", "2i", 0.2212, 0.232, 0.6276], ["O", "2i", 0.2647, 0.7207, 0.048], ["O", "2i", 0.453, 0.3168, 0.0926], ["N", "2i", 0.2382, 0.7621, 0.7919], ["S", "2i", 0.3304, 0.6625, 0.9108]], "relaxed_in": "r²SCAN+rVV10", "starting_structure": "a measured one from the Crystallography Open Database"}, "values": {"sites": {"C1": {"Vzz_1e21_V_per_m2": 0.89, "asymmetry": 0.24}, "C2": {"Vzz_1e21_V_per_m2": 2.07, "asymmetry": 0.36}, "C3": {"Vzz_1e21_V_per_m2": 4.02, "asymmetry": 0.24}, "C4": {"Vzz_1e21_V_per_m2": 4.24, "asymmetry": 0.27}, "C5": {"Vzz_1e21_V_per_m2": 1.31, "asymmetry": 0.74}, "C6": {"Vzz_1e21_V_per_m2": -3.1, "asymmetry": 0.25}, "C7": {"Vzz_1e21_V_per_m2": 3.65, "asymmetry": 0.2}, "C8": {"Vzz_1e21_V_per_m2": 2.4, "asymmetry": 0.45}, "C9": {"Vzz_1e21_V_per_m2": 2.72, "asymmetry": 0.07}, "C10": {"Vzz_1e21_V_per_m2": 3.71, "asymmetry": 0.08}, "H1": {"Vzz_1e21_V_per_m2": 2.81, "asymmetry": 0.03, "isotope": "2H", "quadrupole_coupling_size_MHz": 0.194, "highest_NQR_line_MHz": 0.147}, "H2": {"Vzz_1e21_V_per_m2": 2.77, "asymmetry": 0.04, "isotope": "2H", "quadrupole_coupling_size_MHz": 0.191, "highest_NQR_line_MHz": 0.145}, "H3": {"Vzz_1e21_V_per_m2": 2.64, "asymmetry": 0.04, "isotope": "2H", "quadrupole_coupling_size_MHz": 0.182, "highest_NQR_line_MHz": 0.139}, "H4": {"Vzz_1e21_V_per_m2": 2.76, "asymmetry": 0.02, "isotope": "2H", "quadrupole_coupling_size_MHz": 0.191, "highest_NQR_line_MHz": 0.144}, "H5": {"Vzz_1e21_V_per_m2": 2.71, "asymmetry": 0.09, "isotope": "2H", "quadrupole_coupling_size_MHz": 0.187, "highest_NQR_line_MHz": 0.144}, "H6": {"Vzz_1e21_V_per_m2": 2.62, "asymmetry": 0.04, "isotope": "2H", "quadrupole_coupling_size_MHz": 0.181, "highest_NQR_line_MHz": 0.138}, "H7": {"Vzz_1e21_V_per_m2": 2.87, "asymmetry": 0.03, "isotope": "2H", "quadrupole_coupling_size_MHz": 0.198, "highest_NQR_line_MHz": 0.15}, "H8": {"Vzz_1e21_V_per_m2": 2.79, "asymmetry": 0.09, "isotope": "2H", "quadrupole_coupling_size_MHz": 0.193, "highest_NQR_line_MHz": 0.149}, "H9": {"Vzz_1e21_V_per_m2": 2.67, "asymmetry": 0.07, "isotope": "2H", "quadrupole_coupling_size_MHz": 0.184, "highest_NQR_line_MHz": 0.141}, "H10": {"Vzz_1e21_V_per_m2": 2.86, "asymmetry": 0.04, "isotope": "2H", "quadrupole_coupling_size_MHz": 0.197, "highest_NQR_line_MHz": 0.15}, "H11": {"Vzz_1e21_V_per_m2": 2.87, "asymmetry": 0.04, "isotope": "2H", "quadrupole_coupling_size_MHz": 0.198, "highest_NQR_line_MHz": 0.151}, "O1": {"Vzz_1e21_V_per_m2": -17.3, "asymmetry": 0.2, "isotope": "17O", "quadrupole_coupling_size_MHz": 10.7, "highest_NQR_line_MHz": 3.19}, "O2": {"Vzz_1e21_V_per_m2": 12.2, "asymmetry": 0.13, "isotope": "17O", "quadrupole_coupling_size_MHz": 7.57, "highest_NQR_line_MHz": 2.26}, "O3": {"Vzz_1e21_V_per_m2": 11.5, "asymmetry": 0.12, "isotope": "17O", "quadrupole_coupling_size_MHz": 7.12, "highest_NQR_line_MHz": 2.13}, "N": {"Vzz_1e21_V_per_m2": -10.9, "asymmetry": 0.15, "Vzz_axis": "at 81° to its shortest bond (to C)", "isotope": "14N", "quadrupole_coupling_size_MHz": 5.41, "highest_NQR_line_MHz": 4.26}, "S": {"Vzz_1e21_V_per_m2": 4.67, "asymmetry": 0.35, "isotope": "33S", "quadrupole_coupling_size_MHz": 7.84, "highest_NQR_line_MHz": 4.0}}}, "ground_state": {"method": "r²SCAN+rVV10", "program": "dft", "energy_above_hull_meV_per_atom": 226, "magnetic_order": "none"}, "notes_on_the_results": {"notes": ["By Löwdin's projections, N's p orbital along the axis of Vzz holds 1.69 electrons, and the two across it 1.20 each on average. These counts move charge from anions to cations, so they compare only between sites with like neighbours, and to about 0.03 electron. In our tests such counts followed large changes of a gradient, but not always those of about 10%.", "The remaining notes are on the crystal's structure and ground state.", "Its volume ends 7% smaller than in the measured structure from which it began. The calculation leaves out thermal and zero-point expansion."]}, "run_times": {"this_property": ["r²SCAN+rVV10 single point with electric field gradients (52 atoms, 80 k-points): 16 s on 16 vCPUs (AMD EPYC).", "r²SCAN+rVV10 single point (52 atoms, 80 k-points): 25 s on 16 vCPUs (AMD EPYC).", "Together these used 11 vCPU-minutes."]}}